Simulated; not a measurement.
{"material": "amorphous SiO₂/largely crystalline HfO₂ with an oxide layer of 50% Li and 50% Mg", "family": "dipole layers between amorphous silica and largely crystalline hafnia", "design": {"dopant": "Li", "codopant": "Mg", "share": 50}, "added_cations_1e14_per_cm2": {"Li": 3.63, "Mg": 3.63}, "method": "Learned potentials made this structure. NEP89 quenched the two films, and PET-MAD relaxed them, and then, with every mass set to 25 u, melted the middle of the stack at 5000 K, held it at 3200 K for 4.5 ps, cooled it to 1400 K in 9 ps and then to 100 K, and relaxed it. r²SCAN at 500 eV (PAW, Γ point, dipole correction) then relaxed it for up to 12 steps, towards 0.12 eV/Å. Atoms tagged 0 stayed where the potentials put them, and those tagged 2 moved as one body. The undoped stacks' and crystalline oxides' values were calculated beforehand in the DFT code, with the same PAW files. A threshold shift is the vacuum step of a blank, which is the same stack with a layer of HfO₂, less this stack's.", "check_against_measurements": "This method missed its check: for six elements, differences between mean shifts were 0.32 V off, where 0.25 was allowed and predicting no change gives 0.44. That supports a large change's direction, and not its size. The other quantities are unchecked. No measured shift was compared for Li.", "limits": "There is no silicon channel, gate metal or fixed charge, and the layer was put at the interface by hand. The potentials have no explicit long-range electrostatics. PET-MAD's energies favour large dipoles more than r²SCAN's do, so it probably exaggerates differences between layers. The slab's free faces can set its gap. The melt's height is fixed by an assumed volume for each oxide, which the added thickness mostly repeats.", "note": "This is one small glass. Its step scatters from glass to glass by 0.6 to 1.2 V, depending on the layer, so only the mean of many is a prediction. A state's shares are as the DFT code divides it among the atoms, and another division would give other shares.", "zero_of_the_shifts": "The blank only adds HfO₂ to HfO₂, which should shift nothing, yet its vacuum step lies 0.26 ± 0.05 V from that of the stack with no layer, for an unknown cause. So the zero of these shifts is unsure by about that much, and those from the blank were mostly more negative than the measured ones.", "threshold_shift_of_all_cells_V": {"mean": -0.678, "standard_error": 0.085, "cells": 128, "mean_from_the_stack_with_no_layer": -0.414}, "r2SCAN": {"vacuum_step_hafnia_less_silica_eV": -0.997, "slab_gap_eV": 4.384, "highest_filled_state_shares": {"O": 0.94, "Si": 0.01, "Hf": 0.03, "Li": 0.01, "Mg": 0.01}, "lowest_empty_state_shares": {"O": 0.39, "Si": 0.0, "Hf": 0.61, "Li": 0.0, "Mg": 0.0}, "threshold_shift_V": -0.858, "largest_force_left_eV_per_angstrom": 0.104, "dopants": {"Li": {"effective_coordination_number": 3.18, "oxygen_bond_angstrom": 1.952, "share_of_its_oxygens_on_Si": 0.57, "share_of_its_oxygens_on_Hf": 0.57}, "Mg": {"effective_coordination_number": 4.72, "oxygen_bond_angstrom": 2.07, "share_of_its_oxygens_on_Si": 0.39, "share_of_its_oxygens_on_Hf": 0.72}}, "Si_O_Si_bridges": 42, "oxygens_on_one_Si": 12, "O_O_bonds": 0}, "structure_from_the_learned_potentials": {"cell_angstrom": [10.5, 10.5, 28.0], "elements": "O O O O O O O O O O Si O O Si O Si O Si Si Si O O Si O Si Si O O O O O O O O O Si Si Si Si O O O O Si Si Si Si O O O O O O Si O Si Si Si O Si Si O O O Si O O O O O O O Hf O O Hf O O O Hf Hf O Hf O Hf Hf Hf Hf O Hf O O Hf O O O Hf Hf Hf O O O O O O O O O O O O Hf Hf O Hf Hf O O O Hf O O Hf O O O O O Hf O O O O O O Hf O O Hf O O O O Hf O Li Mg Li Mg Li O O O O O Mg Li Mg", "tags": "00000010100110011001011100111000000101111111001101010010101110101011111111121122221111221121212211222221111222121122121111112121212212212211222211111111111111", "positions_angstrom": [[5.554, 1.892, 6.4], [6.562, 4.452, 5.892], [10.26, 9.547, 7.838], [0.335, 1.472, 8.956], [4.855, 10.169, 7.765], [3.696, 0.195, 5.424], [10.37, 3.323, 11.175], [0.95, 10.071, 5.511], [9.325, 8.531, 12.129], [6.982, 8.707, 7.866], [5.445, 3.518, 6.694], [3.176, 8.53, 14.312], [4.73, 0.823, 11.398], [2.313, 3.588, 6.328], [0.058, 5.784, 8.103], [3.351, 7.92, 9.72], [2.88, 4.365, 11.996], [0.138, 5.9, 6.489], [1.889, 1.726, 8.56], [4.657, 9.304, 14.233], [4.656, 7.613, 8.67], [1.976, 7.599, 8.863], [3.048, 7.075, 15.094], [8.05, 3.654, 9.618], [2.177, 0.62, 5.884], [10.296, 10.442, 9.166], [8.496, 5.028, 11.726], [0.582, 9.756, 10.471], [7.944, 2.53, 12.0], [8.821, 9.131, 5.807], [3.919, 3.954, 6.236], [5.776, 3.847, 8.284], [0.394, 7.495, 6.139], [2.238, 0.575, 7.492], [6.264, 9.827, 5.624], [5.78, 10.094, 11.601], [7.304, 8.705, 6.252], [3.162, 0.472, 11.007], [1.266, 6.146, 9.127], [1.702, 6.268, 14.773], [8.882, 10.412, 10.034], [6.389, 5.562, 10.401], [5.998, 9.387, 10.158], [2.613, 5.492, 10.92], [7.601, 5.665, 6.334], [6.919, 4.729, 9.088], [8.195, 1.215, 12.86], [5.135, 9.088, 12.697], [7.612, 5.646, 7.957], [3.477, 6.883, 10.995], [9.173, 5.46, 5.888], [9.689, 0.532, 12.551], [2.057, 3.175, 7.876], [10.387, 9.056, 6.295], [3.271, 9.449, 10.305], [5.102, 0.3, 6.28], [6.976, 5.624, 11.968], [5.566, 8.991, 8.63], [0.99, 6.073, 10.771], [9.71, 9.88, 11.378], [8.813, 3.551, 11.062], [7.103, 7.134, 5.797], [6.081, 4.785, 12.969], [1.957, 2.213, 5.462], [8.652, 7.671, 13.345], [1.336, 4.87, 5.978], [8.259, 1.339, 14.46], [7.276, 7.08, 12.689], [2.208, 0.812, 12.255], [2.565, 5.134, 9.308], [2.814, 1.579, 9.854], [7.144, 0.11, 12.302], [4.765, 2.038, 15.703], [9.769, 1.446, 16.689], [8.502, 6.818, 18.822], [1.286, 7.117, 21.044], [6.642, 6.499, 16.63], [0.264, 4.163, 16.718], [8.285, 5.752, 22.519], [10.036, 4.452, 22.148], [4.788, 1.868, 21.047], [4.788, 5.749, 22.516], [10.043, 5.382, 18.4], [8.25, 1.194, 18.912], [1.772, 3.208, 17.471], [8.255, 7.625, 16.992], [6.534, 9.701, 22.146], [6.538, 4.456, 22.146], [1.383, 9.802, 18.177], [6.392, 0.344, 18.429], [6.534, 8.229, 20.754], [1.356, 4.453, 18.972], [1.285, 1.867, 21.048], [4.211, 6.033, 14.761], [1.284, 8.557, 22.569], [8.284, 0.499, 22.523], [5.206, 7.919, 17.201], [10.116, 0.44, 18.415], [10.034, 9.703, 22.147], [3.037, 2.978, 20.762], [10.036, 2.979, 20.76], [8.283, 8.558, 22.566], [4.789, 3.309, 22.573], [4.518, 9.693, 17.958], [1.177, 6.993, 18.787], [8.454, 4.129, 18.051], [6.144, 3.559, 16.049], [4.782, 0.499, 22.518], [10.036, 8.228, 20.756], [3.036, 8.23, 20.756], [0.731, 9.706, 15.169], [8.285, 7.117, 21.041], [2.862, 5.931, 18.471], [9.443, 9.377, 17.213], [4.785, 7.117, 21.042], [3.037, 4.452, 22.149], [1.26, 1.737, 18.877], [1.286, 5.748, 22.517], [5.513, 8.555, 15.347], [8.031, 2.942, 16.457], [10.026, 6.636, 16.655], [3.073, 1.67, 16.852], [9.477, 10.328, 15.359], [3.247, 4.472, 17.19], [8.287, 3.31, 22.573], [6.891, 8.908, 17.866], [10.033, 5.7, 20.561], [4.513, 0.358, 14.613], [8.286, 1.866, 21.048], [4.798, 1.55, 18.971], [1.285, 3.306, 22.576], [3.028, 0.451, 20.562], [8.593, 4.235, 15.102], [3.036, 5.702, 20.562], [10.031, 0.45, 20.563], [3.043, 0.389, 18.461], [4.785, 8.557, 22.57], [6.533, 0.451, 20.562], [10.39, 5.107, 14.93], [4.654, 6.829, 18.865], [1.283, 0.498, 22.521], [6.537, 5.701, 20.559], [6.538, 2.979, 20.759], [3.034, 9.704, 22.147], [6.603, 1.228, 16.694], [4.841, 3.413, 12.576], [5.976, 5.179, 14.942], [6.973, 5.339, 18.663], [0.955, 8.276, 17.011], [2.012, 10.16, 13.878], [9.688, 6.484, 13.628], [3.041, 7.433, 16.742], [4.057, 3.114, 14.3], [0.984, 3.808, 13.928], [8.466, 8.539, 14.75], [1.321, 2.692, 12.3], [10.231, 5.597, 12.0], [2.86, 4.612, 14.035]]}, "structure_after_r2SCAN": {"cell_angstrom": [10.5, 10.5, 28.0], "elements": "O O O O O O O O O O Si O O Si O Si O Si Si Si O O Si O Si Si O O O O O O O O O Si Si Si Si O O O O Si Si Si Si O O O O O O Si O Si Si Si O Si Si O O O Si O O O O O O O Hf O O Hf O O O Hf Hf O Hf O Hf Hf Hf Hf O Hf O O Hf O O O Hf Hf Hf O O O O O O O O O O O O Hf Hf O Hf Hf O O O Hf O O Hf O O O O O Hf O O O O O O Hf O O Hf O O O O Hf O Li Mg Li Mg Li O O O O O Mg Li Mg", "tags": "00000010100110011001011100111000000101111111001101010010101110101011111111121122221111221121212211222221111222121122121111112121212212212211222211111111111111", "positions_angstrom": [[5.554, 1.892, 6.4], [6.562, 4.452, 5.892], [10.26, 9.547, 7.838], [0.335, 1.472, 8.956], [4.855, 10.169, 7.765], [3.696, 0.195, 5.424], [10.38, 3.373, 11.132], [0.95, 10.071, 5.511], [9.002, 8.29, 11.806], [6.982, 8.707, 7.866], [5.445, 3.518, 6.694], [3.035, 8.15, 13.964], [4.641, 0.761, 11.428], [2.313, 3.588, 6.328], [0.058, 5.784, 8.103], [3.347, 7.87, 9.709], [2.686, 4.313, 12.042], [0.138, 5.9, 6.489], [1.889, 1.726, 8.56], [4.482, 8.955, 14.004], [4.656, 7.613, 8.67], [2.004, 7.55, 8.806], [2.852, 6.75, 14.796], [8.058, 3.632, 9.545], [2.177, 0.62, 5.884], [10.296, 10.442, 9.166], [8.358, 4.829, 11.732], [0.498, 9.619, 10.444], [8.041, 2.277, 11.794], [8.821, 9.131, 5.807], [3.919, 3.954, 6.236], [5.776, 3.847, 8.284], [0.394, 7.495, 6.139], [2.238, 0.575, 7.492], [6.264, 9.827, 5.624], [5.69, 10.032, 11.576], [7.304, 8.705, 6.252], [3.095, 0.413, 10.978], [1.263, 6.132, 9.123], [1.489, 5.952, 14.522], [8.856, 10.447, 10.004], [6.339, 5.551, 10.348], [6.022, 9.435, 10.119], [2.521, 5.472, 10.975], [7.601, 5.665, 6.334], [6.919, 4.729, 9.088], [8.134, 1.078, 12.809], [5.05, 8.872, 12.492], [7.612, 5.646, 7.957], [3.448, 6.829, 10.984], [9.173, 5.46, 5.888], [9.537, 0.157, 12.622], [2.057, 3.175, 7.876], [10.387, 9.056, 6.295], [3.228, 9.41, 10.262], [5.102, 0.3, 6.28], [6.825, 5.4, 11.916], [5.566, 8.991, 8.63], [0.941, 6.141, 10.755], [9.581, 9.677, 11.28], [8.81, 3.445, 10.977], [7.103, 7.134, 5.797], [5.875, 4.48, 12.765], [1.957, 2.213, 5.462], [8.494, 7.47, 13.136], [1.336, 4.87, 5.978], [8.274, 1.342, 14.383], [7.071, 6.807, 12.716], [2.078, 0.732, 12.169], [2.5, 5.07, 9.368], [2.817, 1.562, 9.844], [6.98, 0.04, 12.4], [4.498, 1.705, 15.467], [10.048, 1.092, 16.392], [8.288, 6.489, 18.472], [1.048, 6.64, 20.659], [6.476, 6.187, 16.335], [-0.411, 3.722, 16.395], [8.048, 5.274, 22.134], [9.798, 3.975, 21.763], [4.551, 1.391, 20.662], [4.551, 5.271, 22.131], [9.701, 4.961, 18.062], [8.057, 0.803, 18.498], [1.185, 2.635, 16.897], [8.05, 7.358, 16.668], [6.296, 9.223, 21.761], [6.301, 3.978, 21.762], [1.177, 9.337, 17.905], [6.189, -0.003, 18.029], [6.297, 7.751, 20.369], [1.037, 3.932, 18.444], [1.048, 1.389, 20.663], [4.059, 5.714, 14.617], [1.047, 8.08, 22.184], [8.046, 0.022, 22.138], [4.969, 7.514, 16.918], [9.95, 0.003, 18.096], [9.796, 9.225, 21.762], [2.799, 2.5, 20.377], [9.799, 2.501, 20.375], [8.045, 8.08, 22.181], [4.552, 2.831, 22.188], [4.303, 9.296, 17.629], [0.992, 6.498, 18.429], [8.033, 3.811, 17.806], [5.842, 3.31, 15.811], [4.545, 0.022, 22.134], [9.798, 7.75, 20.372], [2.798, 7.752, 20.372], [0.722, 9.344, 14.898], [8.048, 6.639, 20.656], [2.569, 5.352, 18.023], [9.245, 9.086, 16.828], [4.547, 6.639, 20.657], [2.8, 3.975, 21.764], [1.061, 1.308, 18.538], [1.049, 5.27, 22.132], [5.359, 8.213, 15.093], [7.731, 2.776, 16.087], [9.818, 6.291, 16.34], [2.748, 1.269, 16.48], [9.53, 10.079, 15.018], [2.627, 4.03, 16.474], [8.049, 2.832, 22.188], [6.675, 8.559, 17.565], [9.796, 5.222, 20.176], [4.182, -0.024, 14.426], [8.049, 1.388, 20.663], [4.563, 1.167, 18.562], [1.048, 2.829, 22.191], [2.791, -0.027, 20.177], [8.138, 4.246, 14.782], [2.798, 5.224, 20.177], [9.794, -0.027, 20.178], [2.81, -0.006, 18.083], [4.548, 8.079, 22.185], [6.296, -0.027, 20.177], [10.103, 4.865, 14.682], [4.404, 6.242, 18.437], [1.045, 0.02, 22.136], [6.3, 5.223, 20.174], [6.301, 2.502, 20.374], [2.797, 9.226, 21.762], [6.38, 0.934, 16.307], [4.524, 3.272, 12.378], [5.934, 4.965, 14.712], [6.591, 5.02, 18.251], [0.823, 7.826, 16.713], [2.1, 10.117, 13.824], [9.603, 6.349, 13.391], [2.806, 7.099, 16.442], [3.829, 2.686, 14.004], [0.81, 3.39, 14.037], [8.346, 8.375, 14.489], [1.326, 2.654, 12.254], [10.087, 5.543, 11.754], [2.68, 4.217, 14.289]]}, "run_times": ["melt and quench of 2 cells with the learned potential PET-MAD, 64 runs (158 atoms): 2,810 to 4,881 s each on 4 vCPUs (AMD EPYC, Intel Xeon).", "r²SCAN relaxation, 128 runs (158 atoms): 86 to 916 s each on 16 vCPUs (AMD EPYC, Intel Xeon).", "HSE06 single point, 4 runs (158 atoms): 367 to 1,049 s each on 16 vCPUs (AMD EPYC, Intel Xeon)."]}